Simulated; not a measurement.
{"formula": "Ba3Ti2VO8", "space_group": "P-3m1", "property": "magnetic ground state among collinear orders", "method": {"name": "r²SCAN+U (U = 1.4 eV on Ti and 1 eV on V)", "program": "dft", "known_error": "On oxides and halides with a U in our tests, it told rightly whether a magnet has a net moment or is an antiferromagnet in 158 of 184, missed measured ordered moments by 0.3 μB on average, and gave an order to 10 of 11 that really have none. Its competing phases and elements may have used one too. Put on one zero, their energies agreed within 0.13 meV per atom in nine of ten, but about one magnetic run in fifty ended in another state."}, "notes": ["The moments are spins alone, and a site's is that within a sphere whose radius is about 0.4 of its atom's shortest bond.", "In our tests on oxides, the gap in r²SCAN with a U missed measured ones by 0.5 eV on average, and was about as often too wide as too narrow.", "The nearest spins form triangles, whose three spins can't all be opposed. So a non-collinear order, which this search leaves out, may be lower."], "caution": "Some of these results are doubtful; see the notes after them.", "values": {"magnetic_order": "antiferromagnetic", "kind_of_order_is_decided_in_this_method": true, "net_moment_μB_per_formula_unit": 0.0, "site_moments_μB": {"V": [2.18, -2.18]}, "list_of_orders": [{"order": "the ground state's order (spins opposed in 2/3 of the V–V pairs at 5.80 Å and all at 7.47 Å)", "energy_meV_per_magnetic_atom": -4.4}, {"order": "spins opposed in 2/3 of the V–V pairs at 5.80 Å and none at 7.47 Å", "energy_meV_per_magnetic_atom": -4.0}, {"order": "spins opposed in none of the V–V pairs at 5.80 Å and all at 7.47 Å", "energy_meV_per_magnetic_atom": -0.6}, {"order": "parallel spins", "energy_meV_per_magnetic_atom": 0}]}, "structure": {"cell": {"a": 5.8, "c": 7.472}, "sites": [["Ba", "1a", 0, 0, 0], ["Ba", "2d", "1/3", "2/3", 0.3502], ["Ti", "2d", "1/3", "2/3", 0.7807], ["V", "1b", 0, 0, 0.5], ["O", "2d", "1/3", "2/3", 0.0187], ["O", "6i", 0.1666, 0.8334, 0.6811]], "relaxed_in": "r²SCAN+U (U = 1.4 eV on Ti and 1 eV on V)", "starting_structure": "a calculated one from the Alexandria database"}, "ground_state": {"method": "r²SCAN+U", "program": "dft", "energy_above_hull_meV_per_atom": 26}, "notes_on_the_results": {"notes": ["By their coarse meshes of k-points, the list's energies can be several meV off.", "The lowest calculated mixture of competing phases rests on the fitted energy of V, with which that metal's compounds are usually off by 0.1 eV for each of its atoms, and seldom by over 0.3. Alloys and other metal-rich compounds of V are left out in r²SCAN+U, and one of them might lower the mixture.", "Spins are opposed in 2/3 of the V–V pairs at 5.80 Å and in all at 7.47 Å. The spins form alternating (011) layers, 4.2 Å apart.", "This is the lowest state found from five collinear starts. The list's distances and energies, per V, are from rougher runs with fewer k-points, on the structure relaxed from parallel spins. With the full k-points, and relaxed only where that promised a gain, this state lies 4.4 meV per V below parallel spins. Relaxing this order promised next to no gain, so its structure is the one to which the parallel start relaxed. The list leaves out the state without moments, which lies at +2596."]}}